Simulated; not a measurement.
{"formula": "Ag2SnTeS2", "space_group": "Cmc2_1", "property": "band gap", "method": {"name": "HSE06, without phonons or spin–orbit coupling, but for the values that name the coupling", "program": "dft", "known_error": "In our tests on 80 compounds of Cu or Ag, HSE06 missed the measured gap by 0.35 eV on average, and was usually too narrow."}, "notes": ["The change that spin–orbit coupling makes to the gap is from HSE06 made self-consistent with it."], "values": {"band_gap_eV": 1.11, "gap_type": "direct", "valence_top_at": "Γ", "conduction_bottom_at": "Γ", "least_direct_gap_eV": 1.11, "band_gap_with_spin_orbit_eV": 1.05, "least_direct_gap_with_spin_orbit_eV": 1.05}, "structure": {"cell": {"a": 12.358, "b": 7.323, "c": 7.091}, "sites": [["Ag", "8b", 0.1831, 0.1474, 0], ["Sn", "4a", 0, 0.3117, 0.4404], ["Te", "4a", 0, 0.3203, 0.8373], ["S", "8b", 0.1658, 0.1672, 0.3528]], "relaxed_in": "r²SCAN+rVV10", "starting_structure": "a calculated one from the Alexandria database"}, "ground_state": {"method": "r²SCAN+rVV10", "program": "dft", "energy_above_hull_meV_per_atom": 79, "band_gap_eV": 0.52, "band_gap_with_spin_orbit_eV": 0.5, "magnetic_order": "none"}, "run_times": {"this_property": ["HSE06 single point with band energies (12 atoms, 60 k-points, bands at 3 k-points): 57 s on 16 vCPUs (AMD EPYC).", "HSE06 single point (12 atoms, 3×3×3 k-mesh): 20 s on 16 vCPUs (AMD EPYC).", "HSE06+SOC single point (12 atoms, 3×3×3 k-mesh): 2.8 min on 16 vCPUs (AMD EPYC).", "Together these used 66 vCPU-minutes."]}}